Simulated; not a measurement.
{"property": "how strain changes a hop's barrier", "host": "zinc-blende GaAs", "formula": "GaAs", "defect": "S on a site of As paired with a vacancy of As", "symbol": "S_As–v_As", "method": "Plane-wave PAW DFT, in a supercell of 256 sites with one k-point away from Γ, Gaussian smearing of 0.01 eV and no symmetry, at 0 K and without vibrations, dispersion or spin–orbit coupling. The starts are the lowest form and the highest saddle of the lowest path for long-range travel that a search with elastic bands had found in r²SCAN, without strain and with an older build. That path keeps the vacancy within 5.6 Å of the guest. r²SCAN relaxed the atoms to 0.005 eV/Å without strain, and to 0.01 at each strain of the series. The saddle, to twice those forces, came from a minimum-mode search that tested its curvature and order once but not its ends, and was mostly followed by relaxations across that mode and our own Newton steps along it. HSE06 and PBEsol each moved the atoms again, without strain. Each method has its own lattice and elastic constants, and its cutoff's middle is 450 eV in r²SCAN, 390 eV in HSE06 and 390 eV in PBEsol. Each relaxed cell was searched for lower electronic states. A strained one starts from the unstrained structure and magnetic order, so another form may come lower under strain. Dipoles come from the stress less the perfect supercell's, averaged over the defect's own symmetry. Charged formation energies have Kumagai and Oba's correction, with r²SCAN's static permittivity and its slope in the strain. Their dipoles take the band edge's own slope, in place of the program's estimated offset. A barrier is a plain difference of energies.", "known_error": "This kind missed its check against measurements. The main methods missed five measured migration volumes, all small, by 93% of their mean size on average. Only one was in a host with a gap, germanium, where r²SCAN has the right sign but over twice the size. No saddle's anisotropy was checked. A migration volume can depend on the supercell's size, mostly in oxides and Ge. In r²SCAN a larger supercell changed 13 of 77 migration volumes by over 10% and 0.5 Å³, with a median of 19% among those. Ten of them were among the 32 in oxides, and two among the five in Ge.", "definitions": "Strain and stress are positive in tension. The conventional cell's a lies along x and its b in the plane of x and y, and tensors are listed as xx, yy, zz, yz, xz and xy. The elastic dipole is minus the formation energy's slope in the strain, with the atoms' chemical potentials fixed. The relaxation volume is that energy's slope in the pressure, where 1 Å³ is 6.24 meV/GPa. It's the crystal's change of volume at a fixed number of sites. An atom's listed neighbours are only its nearest, and may leave out bonds that are over about a tenth longer. So these volumes and the series leave out the new site that a vacancy's atom may take elsewhere, which its formation volume and enthalpy would include. A charged defect's values depend on where its electrons go, and have the Fermi level tied to the valence band's top unless they name the conduction band. Where a strain splits either edge, dipoles and slopes take its mean. The barrier is the saddle's energy over the lowest form's, which needn't lie beside it, and leaves out the defect's formation. The migration dipole is the saddle's less the mean over the lowest form's orientations, and a positive migration volume means that pressure raises the barrier. Under biaxial strain the crystal is a film on the named plane with a free face, and under uniaxial stress a bar along the named direction with free sides, both by linear elasticity. Slopes are for the printed orientation under each equivalent plane or direction. The series takes at each sign the one that lowers the energy most, as if the defect could turn, and does so for the form and the saddle separately, so it gives the easiest copy of this hop, which needn't be enough for long-range travel. The barrier's slopes hold only while a strain splits the lowest form's orientations by less than kT.", "notes": ["The guest and the vacancy have formal charges of one sign, so the pair may not stay together.", "Another saddle on the path lay within 0.15 eV of this one, and could become the highest under strain.", "At the charge +2: In the search this pair lay above its separated parts at every Fermi level, so it isn't bound, and would last only while they can't move.", "This charge needn't be the stable one at a given Fermi level."], "host_crystal": {"space_group": "F-43m", "a_b_c_Å": {"r²SCAN": [5.668, 5.668, 5.668], "HSE06": [5.684, 5.684, 5.684], "PBEsol": [5.659, 5.659, 5.659]}, "volume_per_atom_Å3": {"r²SCAN": 22.76, "HSE06": 22.95, "PBEsol": 22.66}, "bulk_modulus_GPa": {"r²SCAN": 72, "HSE06": 72, "PBEsol": 69}, "elastic_constants_in_r²SCAN_GPa": {"C11": 117, "C12": 50, "C44": 60}, "band_gap_eV": {"r²SCAN": 0.96, "HSE06": 1.28, "PBEsol": 0.43}, "gap_under_pressure_meV_per_GPa": {"r²SCAN": 110.7, "HSE06": 117.0, "PBEsol": 107.0}}, "lowest_form": {"charge": 2, "net_spin_μB": 0, "structure_in_r²SCAN": {"point_group_within_0.04_Å": "1", "in_words": "One S has 4 Ga at 2.44 to 2.62 Å, and lies on a site of As, which in the perfect crystal has 4 neighbours at a mean 2.45 Å. A site of As, which in the perfect crystal has 4 neighbours at a mean 2.45 Å, is empty, with 1 Ga at 1.90 Å, 1 Ga at 2.19 Å and 2 Ga at 2.82 to 2.89 Å from its middle. The host's other largest moves are Ga by 0.60 Å, Ga by 0.44 Å, Ga by 0.36 Å and Ga by 0.35 Å.", "nearest_atoms_Å": ["S 1.40 -1.42 0.01", "Ga -0.41 0.15 -1.03", "Ga -2.58 0.00 1.16", "Ga 2.87 -0.03 1.38", "Ga 0.04 -2.88 1.42", "Ga 2.85 -2.85 -1.43", "Ga 0.23 3.05 1.60", "Ga -3.08 3.09 -1.68"]}, "Bader_charges_and_volumes_in_r²SCAN": "S -0.95 e and 27.9 Å³; the perfect host's As -0.77 e and 28.9 Å³; the perfect host's Ga +0.77 e and 16.6 Å³", "elastic_dipole_eV": {"r²SCAN": [-4.0, -0.1, -4.7, -0.6, 5.2, -1.1], "HSE06": [-3.9, 0.3, -4.5, -0.6, 5.4, -1.2], "PBEsol": [-4.7, -1.4, -5.4, -0.7, 4.6, -1.3]}, "relaxation_volume_Å3": {"r²SCAN": -6.5, "HSE06": -6.0, "PBEsol": -8.8}, "relaxation_volume_with_the_Fermi_level_at_the_conduction_band_Å3": {"r²SCAN": 29.0, "HSE06": 31.5, "PBEsol": 25.5}}, "saddle": {"charge": 2, "net_spin_μB": 0, "structure_in_r²SCAN": {"point_group_within_0.04_Å": "1", "in_words": "One S has 4 Ga at 2.44 to 2.50 Å, and lies 0.16 Å from a site of As, which in the perfect crystal has 4 neighbours at a mean 2.45 Å. One Ga lies between the sites, with 2 As at 2.32 to 2.44 Å, 1 S at 2.46 Å and 1 Ga at 2.76 Å. One As lies between the sites, with 1 Ga at 2.32 Å and 2 Ga at 2.48 to 2.52 Å. A site of Ga, which in the perfect crystal has 4 neighbours at a mean 2.45 Å, is empty, with 1 As at 2.51 Å and 1 S at 2.53 Å from its middle. A site of As, which in the perfect crystal has 4 neighbours at a mean 2.45 Å, is empty, with 3 Ga at 2.40 to 2.57 Å from its middle. A site of As, which in the perfect crystal has 4 neighbours at a mean 2.45 Å, is empty, with 1 Ga at 2.19 Å, 1 Ga at 2.54 Å and 1 Ga at 2.86 Å from its middle. The host's other largest moves are Ga by 0.41 Å, Ga by 0.40 Å and Ga by 0.30 Å.", "nearest_atoms_Å": ["Ga 0.24 -0.91 -0.74", "As 0.17 1.41 -0.54", "S 1.03 -1.98 1.32", "Ga -0.62 2.40 2.45", "Ga 2.19 -0.65 -2.69", "As -1.82 -1.98 -1.49", "Ga 2.46 -3.44 -0.03", "Ga -0.57 2.43 -2.72", "Ga 2.29 2.50 0.11", "Ga 2.36 -0.45 2.80", "Ga -0.47 -3.35 2.77", "Ga -3.26 2.56 -0.03", "Ga -3.56 -0.69 3.05"]}, "Bader_charges_and_volumes_in_r²SCAN": "S -0.96 e and 28.5 Å³; Ga +0.67 e and 18.0 Å³; As -0.61 e and 30.3 Å³", "elastic_dipole_eV": {"r²SCAN": [-2.7, 10.2, -5.0, 4.4, 0.6, -4.3], "HSE06": [-2.2, 10.0, -5.2, 3.9, 0.8, -3.7], "PBEsol": [-4.2, 8.1, -6.0, 3.9, 0.1, -3.8]}, "relaxation_volume_Å3": {"r²SCAN": 1.8, "HSE06": 1.9, "PBEsol": -1.6}, "relaxation_volume_with_the_Fermi_level_at_the_conduction_band_Å3": {"r²SCAN": 37.3, "HSE06": 39.4, "PBEsol": 32.7}}, "hop": {"largest_moves_between_its_ends": "Ga by (1.2, -0.3, -1.3) Å and As by (-0.9, 0.7, 0.9) Å", "barrier_eV": {"r²SCAN": 2.24, "HSE06": 2.27, "PBEsol": 1.93}, "migration_dipole_eV": {"r²SCAN": [0.3, 13.2, -2.1, 4.4, 0.6, -4.3], "HSE06": [0.5, 12.7, -2.6, 3.9, 0.8, -3.7], "PBEsol": [-0.4, 12.0, -2.2, 3.9, 0.1, -3.8]}, "migration_volume_Å3": {"r²SCAN": 8.4, "HSE06": 7.9, "PBEsol": 7.2}, "slopes_of_the_barrier": {"meV_per_%_of_biaxial_strain": {"(0 0 1)": {"r²SCAN": -152, "HSE06": -154, "PBEsol": -135}, "(0 1 0)": {"r²SCAN": 131, "HSE06": 129, "PBEsol": 133}, "(1 0 0)": {"r²SCAN": -108, "HSE06": -97, "PBEsol": -101}}, "meV_per_%_of_strain_under_uniaxial_stress": {"[1 1 0]": {"r²SCAN": -31, "HSE06": -37, "PBEsol": -28}, "[1 -1 0]": {"r²SCAN": -118, "HSE06": -113, "PBEsol": -105}, "[1 0 -1]": {"r²SCAN": 71, "HSE06": 71, "PBEsol": 66}, "[0 1 1]": {"r²SCAN": -98, "HSE06": -87, "PBEsol": -89}, "[0 1 -1]": {"r²SCAN": -9, "HSE06": -8, "PBEsol": -10}, "[1 0 1]": {"r²SCAN": 58, "HSE06": 55, "PBEsol": 64}}}, "classical_rates_with_an_assumed_prefactor_of_1e13_per_s": {"at_400_°C": {"log10_of_hops_per_s": {"r²SCAN": -3.7, "HSE06": -4.0, "PBEsol": -1.5}, "factor_at_1_GPa_of_pressure": {"r²SCAN": 0.41, "HSE06": 0.43, "PBEsol": 0.46}, "range_of_the_methods_in_decades": 2.6}}}, "agreement_of_the_methods": "Each of the defect's volumes and slopes has 3 methods. Of the 14 that aren't close to zero, they differ on the sign of 1 (the volume of the saddle), and their range is a median 14% of the largest size.", "series_in_r²SCAN": {"hydrostatic_pressure": {"volume_change_%": [-1.5, 0.0, 1.5], "pressure_GPa": [1.13, 0.0, -1.05], "lowest_form": {"mean_distance_from_S_to_its_4_nearest_Ga_Å": [2.482, 2.496, 2.511], "mean_distance_from_an_empty_site_of_As_to_its_neighbours_Å": [2.406, 2.45, 2.495]}, "saddle": {"mean_distance_from_S_to_its_4_nearest_Ga_Å": [2.462, 2.478, 2.494], "mean_distance_from_an_empty_site_of_As_to_its_neighbours_less_any_that_has_left_its_site_Å": [2.47, 2.503, 2.538]}, "barrier_eV": [2.293, 2.237, 2.179]}, "biaxial_strain_on_(0 0 1)_unless_another_is_named": {"strain_%": [-2.0, -1.0, 0.0, 1.0, 2.0], "stress_GPa": [-2.68, -1.29, 0.0, 1.2, 2.31], "volume_change_per_unit_strain": 1.15, "lowest_form": {"plane": ["(0 1 0)", "(0 1 0)", null, "(0 0 1)", "(0 0 1)"], "mean_distance_from_S_to_its_4_nearest_Ga_Å": [2.471, 2.483, 2.496, 2.507, 2.518], "mean_distance_from_an_empty_site_of_As_to_its_neighbours_Å": [2.407, 2.427, 2.45, 2.481, 2.515]}, "saddle": {"plane": ["(0 1 0)", "(0 1 0)", null, "(0 0 1)", "(0 0 1)"], "mean_distance_from_S_to_its_4_nearest_Ga_Å": [2.452, 2.464, 2.478, 2.486, 2.495], "mean_distance_from_an_empty_site_of_As_to_its_neighbours_less_any_that_has_left_its_site_Å": [2.443, 2.472, 2.503, 2.527, 2.549]}, "barrier_eV": [2.038, 2.149, 2.237, 2.114, 1.987]}, "uniaxial_stress_along_[1 1 0]_unless_another_is_named": {"strain_%": [-1.0, 0.0, 1.0], "stress_GPa": [-1.26, 0.0, 1.19], "volume_change_per_unit_strain": 0.56, "lowest_form": {"direction": ["[1 0 -1]", null, "[1 -1 0]"], "mean_distance_from_S_to_its_4_nearest_Ga_Å": [2.49, 2.496, 2.502], "mean_distance_from_an_empty_site_of_As_to_its_neighbours_Å": [2.445, 2.45, 2.464]}, "saddle": {"direction": ["[1 0 -1]", null, "[1 -1 0]"], "mean_distance_from_S_to_its_4_nearest_Ga_Å": [2.471, 2.478, 2.48], "mean_distance_from_an_empty_site_of_As_to_its_neighbours_less_any_that_has_left_its_site_Å": [2.486, 2.503, 2.511]}, "barrier_eV": [2.248, 2.237, 2.146]}}, "run_times": ["r²SCAN relaxation and search for lower states of the perfect supercell, in the DFT code (256 atoms): 281 s on 32 vCPUs (AMD EPYC).", "r²SCAN relaxation and search for lower states, in the DFT code (255 atoms): 614 s on 32 vCPUs (AMD EPYC 9755).", "r²SCAN relaxations and searches for lower states under strain of the perfect supercell, in the DFT code, 5 runs (256 atoms): 473 to 864 s each on 32 vCPUs (AMD EPYC).", "r²SCAN relaxations and searches for lower states under strain, in the DFT code (255 atoms): 4,670 s on 32 vCPUs (AMD EPYC 9755).", "r²SCAN saddle search and search for lower states, in the DFT code (255 atoms): 3,686 s on 32 vCPUs (AMD EPYC 9755).", "r²SCAN saddle searches and searches for lower states under strain, in the DFT code (255 atoms): 10,569 s on 32 vCPUs (AMD EPYC 9755).", "HSE06 relaxation and search for lower states of the perfect supercell, in the DFT code (256 atoms): 90 s on one H200.", "HSE06 relaxation and search for lower states, in the DFT code (255 atoms): 102 s on one H100.", "HSE06 saddle search and search for lower states, in the DFT code (255 atoms): 441 s on one H100.", "PBEsol relaxation and search for lower states of the perfect supercell, in the DFT code (256 atoms): 171 s on 32 vCPUs (AMD EPYC).", "PBEsol relaxation and search for lower states, in the DFT code (255 atoms): 461 s on 32 vCPUs (AMD EPYC 9755).", "PBEsol saddle search and search for lower states, in the DFT code (255 atoms): 620 s on 32 vCPUs (AMD EPYC 9755)."]}